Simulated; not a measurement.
{"formula": "KH3Se2O8", "space_group": "P2_1/c", "property": "point defect", "of": {"defect": "interstitial O"}, "method": {"name": "r²SCAN supercell at one k-point, searched from several starting structures in PBEsol, corrected for its size, and set against HSE06's band edges", "program": "VASP 6.6.1, with our DFT code for the band edges and the permittivity, and pydefect 0.10.1 for the correction"}, "notes": ["Charges from +2 to −2 were calculated, in a supercell of 112 atoms whose images lie 9.4 Å apart. There, at one mean-value k-point, away from Γ, VASP relaxed 17 defect structures with PBEsol, and then, with r²SCAN, the best at each charge that the defect held. A relaxation stops, often at its first step in the second functional, once it is predicted to gain under 4 meV more in the first or 8 meV in the second, and that gain is counted. One that runs out of steps may have up to 50 meV left. The size correction (after Kumagai and Oba) uses a static permittivity of 4.6 to 5.8 by axis.", "Each charge's spin was chosen at a k-point that splits degenerate levels, and in PBEsol unless another came close there, so a higher one may be the true one. Only its likeliest places were calculated, so a lower one may have been missed. Only the nearest neighbours are listed, so longer bonds may be left out.", "The remaining notes are on the crystal's structure and ground state.", "The gap in r²SCAN is typically 20 to 30% too narrow, by our tests."], "caution": "Some of these results are doubtful; see the notes after them.", "structure": {"cell": {"a": 7.87, "b": 11.998, "c": 8.688, "beta": 111.07}, "sites": [["K", "4e", 0.1343, 0.2473, 0.0471], ["H", "4e", 0.2288, 0.5744, 0.4996], ["H", "4e", 0.2602, 0.6254, 0.8465], ["H", "4e", 0.3504, 0.571, 0.2029], ["Se", "4e", 0.0564, 0.4996, 0.2549], ["Se", "4e", 0.4315, 0.7163, 0.0763], ["O", "4e", 0.0485, 0.62, 0.7645], ["O", "4e", 0.0697, 0.1095, 0.278], ["O", "4e", 0.192, 0.0041, 0.649], ["O", "4e", 0.1933, 0.4964, 0.4625], ["O", "4e", 0.2497, 0.7098, 0.5442], ["O", "4e", 0.3782, 0.2206, 0.8802], ["O", "4e", 0.3975, 0.6345, 0.9066], ["O", "4e", 0.46, 0.626, 0.2347]], "relaxed_in": "r²SCAN", "starting_structure": "a measured one from the Crystallography Open Database"}, "values": {"stable_charges": null, "transition_levels": null, "formation_energy_with_fermi_level_at_valence_band_top_eV": null, "formation_energy_with_fermi_level_in_mid_gap_eV": null}, "ground_state": {"method": "r²SCAN", "program": "our DFT code", "energy_above_hull_meV_per_atom": 2, "magnetic_order": "none"}, "notes_on_the_results": {"notes": ["The band edges are HSE06's, by our DFT code, 5.8 eV apart. Aligned by the mean electrostatic potential, HSE06's valence-band top lies 0.84 eV below r²SCAN's, and its conduction-band bottom 0.51 eV above r²SCAN's, whose gap is 4.48 eV with the supercell's settings. Unless it is said below, a deep level stays put while those edges move, so its depth changes by that edge's shift.", "The defect's levels aren't settled, since at a charge of +2, 0, −1 and −2 a run didn't finish or didn't settle.", "The study goes on without counting those runs of the defect, so none of the numbers below is settled. That leaves no calculated state at a charge of −1 and −2, though one there may be stable. It may lie far lower, so any formation energy below may be far too high, and any charge beyond those that were calculated is a guess. As the Fermi level rises through the gap, the defect's charge goes from +2 to +1, then 0. (+2/+1) lies 0.60 eV above the valence-band top and 5.23 eV below the conduction-band bottom. (+1/0) lies 1.46 eV above the valence-band top and 4.36 eV below the conduction-band bottom.", "At a charge of 0, with two unpaired electrons and 97% of the atoms' spin on two O, it has 1 O at 1.23 Å, and one O atom has moved 1.1 Å towards it. At a charge of +1, with one unpaired electron and 89% of the atoms' spin on two O, it has 1 O at 1.27 Å. At a charge of +2, it has 2 O at 1.37 to 1.49 Å, and one O atom has moved 1.2 Å off its site.", "Formation energy, not settled: 1.09 eV with the Fermi level in mid-gap (−0.97 eV at the valence-band top and 1.09 eV at the conduction-band bottom), with a chemical potential, counted from the element at 0 K, of 0.00 eV for O. By these energies the crystal can't form from H₂ and O₂ at 1000 K and 1 bar (−0.71 eV for H and −1.10 eV for O), so the growth that needs the least of those gases is taken, whether or not it is the best. Where the energy is below zero, the defect would form until it had moved the Fermi level.", "At a charge of +1 the defect can capture an electron from the conduction-band bottom, which frees 4.36 eV. Its luminescence isn't settled, since its levels aren't, so these numbers are only for information. The atoms then move, by 9.6 amu^½ Å in mass-weighted distance, and give 3.28 eV to phonons, so the emission peaks at 1.08 eV. Of that relaxation, 0.33 eV is the correction for the cell's size, mostly for the ions' polarisation beyond it. The motion and its forces are only those within the cell. By the forces that set off that motion, the phonons' mean energy is 55 meV, and so the Huang–Rhys factor is 60. That makes the band 1.00 eV wide at half its height in the cold, and 1.13 eV at 300 K. The two states' parabolas cross 0.09 eV up, which is the classical barrier to capture without light. Any error in HSE06's gap passes into these energies.", "At a charge of +2, 0, −1 and −2 at least one starting structure didn't settle, or rearranged the whole cell, and is left out."], "on_the_method": {"known_error": "This sort of defect wasn't checked systematically, but donors' levels deeper than 0.1 eV were 0.4 eV from measured ones on average, and anion vacancies' 0.6 eV; formation energies were 0.5 eV off for Schottky and Frenkel pairs, nearly all in halides, and a like calculation of neutral oxygen vacancies was 0.8 eV off."}}, "run_times": {"this_property": ["Our DFT code, r²SCAN single point (56 atoms, 12 k-points): 16 s on 16 vCPUs (Intel Xeon).", "Our DFT code, HSE06 single point with band energies (56 atoms, 8 k-points, bands at 1 k-point): 4.1 min on 32 vCPUs (Intel Xeon).", "Our DFT code, r²SCAN single point with band energies (56 atoms, 24 k-points, bands at 4 k-points): 23 s on 16 vCPUs (Intel Xeon).", "Our DFT code, r²SCAN DFPT Γ-point phonons, permittivity and Born charges with their ground state (56 atoms, 12 k-points, further k-points of its own for the field's response): 4.4 min on 16 vCPUs (Intel Xeon).", "pydefect, finite-size charge corrections, 10 runs: 2 to 4 s each on 4 vCPUs, summing to 33 s.", "Its runs, timed or not, include those on the perfect crystal, and any on an element, but not those behind its hull of competing phases."]}}